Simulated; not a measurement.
{"subject": "InAs with C on 3.7% of the As sites (6.6×10²⁰ cm⁻³)", "series": ["Dopants on 3.7% of the As sites of InAs (6.6×10²⁰ cm⁻³)", "C on As in InAs"], "host": {"name": "InAs", "space_group": "F-43m", "conventional_vectors_ang": {"a": [6.082, 0.0, 0.0], "b": [0.0, 6.082, 0.0], "c": [0.0, 0.0, 6.082]}, "about": "Its lattice was relaxed beforehand in our DFT code, with r²SCAN+rVV10.", "conduction_edge_at": "Γ", "valence_edge_at": "Γ"}, "cell": {"about": "One neutral dopant in a periodic cell with the undoped lattice, so the dopants form an ordered array, all of them substitutional, with no pairs, clusters or compensating defects. It doesn't show whether so much can be dissolved, or how much of it would be active in a real sample. In particular, one neutral dopant can't form a negative DX centre by taking another's electron.", "formula": "In27As26C", "nearest_dopants_apart_ang": 12.9, "vectors_ang": [[0.0, 9.123, 9.123], [9.123, 0.0, 9.123], [9.123, 9.123, 0.0]]}, "structure": {"method": "r²SCAN in VASP 6.6.1 (our patched build), on a k-mesh of 3×3×3, through Γ, with our own optimiser. PBEsol first relaxed 6 starts with no symmetry in a cell of 64 atoms: the dopant on its site, with its neighbours moved out or in, with a bond broken in either of two ways, and shaken. r²SCAN then relaxed the lowest few there, each with the symmetry that it nearly had, and the best once more with no symmetry and a bond stretched. The lowest, and up to three others that might be lower at this concentration, were then relaxed in this cell. A form with less symmetry is taken only if it's lower by about 0.03 eV. In r²SCAN, a dopant whose valence differs from the replaced atom's began with a moment, and unless one is given lost it, or was lower without it. A hybrid's own relaxation, which wasn't run, might trap a carrier that this leaves free.", "site": "As site, beside 4 In", "point_group": "-43m", "keeps_the_site's_symmetry": true, "dopant's_move_ang": 0.0, "bonds_ang": ["In 2.247", "In 2.247", "In 2.247", "In 2.247"], "the_replaced_atom's_bonds_ang": ["In 2.634", "In 2.634", "In 2.634", "In 2.634"], "atoms_near_the_dopant_ang": ["C 0.000 0.000 0.000", "In -1.298 1.298 1.298", "In 1.298 -1.298 1.298", "In -1.298 -1.298 -1.298", "In 1.298 1.298 -1.298"]}, "lattice_strain": {"method": "r²SCAN in VASP 6.6.1 (our patched build): the doped cell's stress, less the undoped cell's and corrected for the plane waves' cutoff and the forces left on its atoms, over the host's stiffness. This is the strain that would free the cell, to first order, averaged over the dopant's orientations. It includes the free carriers' own effect. The bands below are at the undoped lattice, and the gap's further change is the undoped host's under this strain, in r²SCAN.", "known_error": "Against measured lattices, for 17 dopants in Si, Ge, diamond, GaAs, GaSb and two oxides, the median error in the strain over the dopants' density was 0.25 Å³, or 9%, with every sign right, which passed our check. In those oxides, Nb's in SrTiO₃ was 1% too large, and Sn's in In₂O₃ 37% too small. It has no layered host.", "mean_linear_strain_percent": -0.639, "linear_strain_over_the_dopants'_density_ang3": -9.7, "gap's_further_change_eV": 0.105}, "bands": {"method": "Each method is a self-consistent run in VASP 6.6.1 (our patched build) on the structure above, with a Gaussian smearing of 0.08 eV and no spin–orbit coupling. Our own script unfolds its orbitals by projecting them on the host's Bloch states. A doped cell's band edge is where most of the weight of the host's edge state has gone, so the dopant's own states may lie in the gap beyond it. Where the dopant splits degenerate states, an edge or valley is the mean of those that fold onto one k-point of the cell. Changes are from the same cell with no dopant, and an edge's own shift is against the mean potential at the cores of the host's atoms beyond the dopant's neighbours. A share on an atom is that of the weight within all the atoms' spheres. Carriers count as free where over half of their orbital (or 35%, if that gives a whole number of them) lies on the host's few states nearest the edge, or nearly all on its nearest dozen, and the edge itself holds some. Two filled orbitals that share one such state evenly count as one. The plane waves reach 430 eV, with the PAW files As_GW, C_GW and In_d_GW. The undoped host's Fermi surface for that many carriers comes from fine k-meshes of its primitive cell, in the same method, at 0 K, and gives the rigid bands' values. The unfolded band's shift and slope at 4 pairs of k-points then give the values with the dopant, and those with the same carriers in a uniform background in its place. Those points lie away from the array's Bragg planes, on HSE06's surface for the nearest of 0.5, 1, 2 or 3 carriers in the cell. An ordered array also slows an orbital just by mixing in the host's states that it folds nearby, as a random alloy wouldn't. So the slope is divided by that which the same mixture of up to 14 of the nearest would have in the rigid bands. The Fermi level and the edges keep the array's repulsion between those states, except among nearly level ones, whose mean is taken. The optical mass is ne²/ε₀ωp², with ωp unscreened, so a measured plasma edge lies lower by about √ε∞. It has no enhancement by phonons. None of these functionals has the carriers' dynamical screening, which narrows a real doped crystal's gap, and only the hybrid has part of their exchange. The absorption edge is the lowest vertical transition that the carriers don't block, whether or not it's allowed, with no excitons or band tails. The band that holds no carriers is taken to shift as its edge does. The array folds host states near the valence edge onto each other, and the dopant's self-consistent potential mixes them. The scattering potential is the root-mean-square matrix element between those that first become nearly level, about 0.28 eV from the edge and 0.60 Å⁻¹ apart, times the cell's volume. Where a second band is nearly level at the same wavevector, the mean includes the element with it too, which may be zero by symmetry. In the Born approximation the rate of scattering between them goes as its square. It isn't a mobility, and says nothing of scattering between other states. It's left out where the dopant mixes them strongly with further levels.", "known_error": "The masses missed our check against measured plasma energies: for 10 pairs of host and dopant, HSE06's median error was 32%, and the meta-GGAs' 19 to 34%. In HSE06, Mo in In₂O₃ got no mass, and counts as a miss. P in Ge was within 1%, Sn in In₂O₃ about 10% too light, C in GaAs 45% too heavy, and Nb in SrTiO₃ 65% too light. Two labs' masses for Al in ZnO themselves differ by a factor of 1.8. The rise of the absorption edge, or of the Fermi level over the valence edge, missed our check: for 10 donors in oxides and GaN, HSE06's was always above the measured one, by a median of 0.24 eV, or 82%, and the meta-GGAs' by 0.23 to 0.29 eV. It had the right order in 39 of the 41 pairs of one lab's samples that differ by over 0.05 eV. The gap's narrowing by carriers missed our check: for Si in β-Ga₂O₃ and Zn in GaAs, HSE06 gave only about 12% of that inferred from measurements, and the meta-GGAs about 5%. In our tests on F in ZnO and Al in Si, a cutoff of 620 eV with finer grids moved the meta-GGAs' change of gap, Fermi level and mass by at most 1%. For Al in 54 atoms of Si, a finer k-mesh moved HSE06's by 3%, 1% and under 1%. The array's shape matters. For 147 dopants in two shapes of cell, scaled to one concentration, r²SCAN's change of gap differed by a median of 0.012 eV (28% of it), and for one in ten by over 0.04 eV, or more than its own size. Between two shapes of cell, for 120 donors and acceptors in r²SCAN, the dopant's effect on the Fermi level differed by a median of 0.006 eV (2% of its depth), and for one in ten by over 0.04 eV (9%). Its effect on the mass differed by under 4% of the mass for nine in ten. ", "HSE06, a screened hybrid": {"k_mesh": "2×2×2, through Γ", "spin": "It was run without spin.", "outcome": "Each dopant gives 1 free hole to the host's valence band, or 6.6×10²⁰ cm⁻³.", "undoped_gap_eV": 0.399, "gap_change_eV": -0.135, "conduction_edge": {"shift_eV": -0.081, "weight_kept_percent": 96, "on_the_dopant_percent": 3.0}, "valence_edge": {"shift_eV": 0.054, "weight_kept_percent": 98, "on_the_dopant_percent": 2.1}, "free_holes": {"with_the_dopant": {"fermi_level_below_the_valence_edge_eV": 0.205, "fermi_level_below_the_conduction_edge_eV": 0.469, "absorption_edge's_rise_eV": 0.263, "optical_mass_in_electron_masses": 0.457, "unscreened_plasma_energy_eV": 1.41}, "undoped_in_a_uniform_background": {"gap_change_eV": -0.012, "fermi_level_below_the_valence_edge_eV": 0.218, "absorption_edge's_rise_eV": 0.399, "optical_mass_in_electron_masses": 0.446, "unscreened_plasma_energy_eV": 1.43}, "undoped_with_rigid_bands": {"fermi_level_below_the_valence_edge_eV": 0.212, "absorption_edge's_rise_eV": 0.405, "optical_mass_in_electron_masses": 0.449, "unscreened_plasma_energy_eV": 1.42, "states_at_the_fermi_level_per_eV_cm3": 4.8e+21}}, "band_at_the_fermi_surface": {"slope_over_the_undoped_band's": 0.98, "at_each_pair_of_k_points": [0.98, 0.98, 0.98, 0.98], "with_only_the_seven_nearest_put_down_to_the_array": 0.98, "with_the_array's_own_slowing": 0.98, "weight_kept_percent": 98, "on_the_dopant_percent": 2.0, "mostly_in_its_shell": "p", "on_the_replaced_atom_when_undoped_percent": 2.7}, "scattering_potential_for_holes_eV_ang3": 5.0}, "r²SCAN, a meta-GGA": {"k_mesh": "6×6×6, through Γ", "spin": "It was run without spin.", "outcome": "Each dopant gives 1 free hole to the host's valence band, or 6.6×10²⁰ cm⁻³.", "gap_change_eV": -0.113, "conduction_edge": {"shift_eV": -0.086, "weight_kept_percent": 95, "on_the_dopant_percent": 3.0}, "valence_edge": {"shift_eV": 0.027, "weight_kept_percent": 98, "on_the_dopant_percent": 2.2}, "free_holes": {"with_the_dopant": {"fermi_level_below_the_valence_edge_eV": 0.19, "fermi_level_below_the_conduction_edge_eV": 0.212, "absorption_edge's_rise_eV": 0.268, "optical_mass_in_electron_masses": 0.485, "unscreened_plasma_energy_eV": 1.37}, "undoped_in_a_uniform_background": {"gap_change_eV": 0.012, "fermi_level_below_the_valence_edge_eV": 0.203, "absorption_edge's_rise_eV": 0.406, "optical_mass_in_electron_masses": 0.473, "unscreened_plasma_energy_eV": 1.39}, "undoped_with_rigid_bands": {"fermi_level_below_the_valence_edge_eV": 0.203, "absorption_edge's_rise_eV": 0.395, "optical_mass_in_electron_masses": 0.469, "unscreened_plasma_energy_eV": 1.39, "states_at_the_fermi_level_per_eV_cm3": 5e+21}, "rigid_bands'_change_with_spin_orbit_coupling": {"fermi_level's_depth_eV": 0.097, "optical_mass_percent": 25}}, "band_at_the_fermi_surface": {"slope_over_the_undoped_band's": 0.97, "at_each_pair_of_k_points": [0.96, 0.97, 0.97, 0.97], "with_only_the_seven_nearest_put_down_to_the_array": 0.96, "with_the_array's_own_slowing": 0.96, "weight_kept_percent": 98, "on_the_dopant_percent": 2.2, "mostly_in_its_shell": "p", "on_the_replaced_atom_when_undoped_percent": 2.7}, "scattering_potential_for_holes_eV_ang3": 4.0}, "TASK, a meta-GGA made for band gaps": {"k_mesh": "6×6×6, through Γ", "spin": "It was run without spin.", "outcome": "Each dopant gives 1 free hole to the host's valence band, or 6.6×10²⁰ cm⁻³.", "gap_change_eV": -0.149, "conduction_edge": {"shift_eV": -0.116, "weight_kept_percent": 93, "on_the_dopant_percent": 4.0}, "valence_edge": {"shift_eV": 0.032, "weight_kept_percent": 98, "on_the_dopant_percent": 2.3}, "free_holes": {"with_the_dopant": {"fermi_level_below_the_valence_edge_eV": 0.197, "absorption_edge's_rise_eV": 0.23, "optical_mass_in_electron_masses": 0.47, "unscreened_plasma_energy_eV": 1.39}, "undoped_in_a_uniform_background": {"gap_change_eV": 0.014, "fermi_level_below_the_valence_edge_eV": 0.209, "absorption_edge's_rise_eV": 0.405, "optical_mass_in_electron_masses": 0.459, "unscreened_plasma_energy_eV": 1.41}, "undoped_with_rigid_bands": {"fermi_level_below_the_valence_edge_eV": 0.21, "absorption_edge's_rise_eV": 0.391, "optical_mass_in_electron_masses": 0.456, "unscreened_plasma_energy_eV": 1.41, "states_at_the_fermi_level_per_eV_cm3": 4.9e+21}}, "band_at_the_fermi_surface": {"slope_over_the_undoped_band's": 0.97, "at_each_pair_of_k_points": [0.96, 0.97, 0.97, 0.97], "with_only_the_seven_nearest_put_down_to_the_array": 0.96, "with_the_array's_own_slowing": 0.96, "weight_kept_percent": 98, "on_the_dopant_percent": 2.2, "mostly_in_its_shell": "p", "on_the_replaced_atom_when_undoped_percent": 2.8}, "scattering_potential_for_holes_eV_ang3": 4.0}, "LAK, a meta-GGA made for gaps and bonding": {"k_mesh": "6×6×6, through Γ", "spin": "It was run without spin.", "outcome": "Each dopant gives 1 free hole to the host's valence band, or 6.6×10²⁰ cm⁻³.", "gap_change_eV": -0.14, "conduction_edge": {"shift_eV": -0.104, "weight_kept_percent": 94, "on_the_dopant_percent": 3.3}, "valence_edge": {"shift_eV": 0.036, "weight_kept_percent": 98, "on_the_dopant_percent": 2.4}, "free_holes": {"with_the_dopant": {"fermi_level_below_the_valence_edge_eV": 0.184, "fermi_level_below_the_conduction_edge_eV": 0.636, "absorption_edge's_rise_eV": 0.217, "optical_mass_in_electron_masses": 0.501, "unscreened_plasma_energy_eV": 1.35}, "undoped_in_a_uniform_background": {"gap_change_eV": 0.006, "fermi_level_below_the_valence_edge_eV": 0.195, "absorption_edge's_rise_eV": 0.374, "optical_mass_in_electron_masses": 0.488, "unscreened_plasma_energy_eV": 1.36}, "undoped_with_rigid_bands": {"fermi_level_below_the_valence_edge_eV": 0.196, "absorption_edge's_rise_eV": 0.369, "optical_mass_in_electron_masses": 0.486, "unscreened_plasma_energy_eV": 1.37, "states_at_the_fermi_level_per_eV_cm3": 5.2e+21}}, "band_at_the_fermi_surface": {"slope_over_the_undoped_band's": 0.97, "at_each_pair_of_k_points": [0.96, 0.97, 0.97, 0.97], "with_only_the_seven_nearest_put_down_to_the_array": 0.96, "with_the_array's_own_slowing": 0.96, "weight_kept_percent": 98, "on_the_dopant_percent": 2.3, "mostly_in_its_shell": "p", "on_the_replaced_atom_when_undoped_percent": 2.7}, "scattering_potential_for_holes_eV_ang3": 4.0}}, "run_times": ["PBEsol relaxation of a doped cell in VASP, 6 runs (64 atoms): 142 to 440 s each on 16 vCPUs (AMD EPYC).", "r²SCAN relaxation of a doped cell in VASP, 3 runs (54 to 64 atoms): 1,217 to 8,568 s each on 32 vCPUs (AMD EPYC).", "r²SCAN bands of the doped cell in VASP (54 atoms): 2,139 s on 32 vCPUs (AMD EPYC).", "r²SCAN stress of the doped cell in VASP (54 atoms): 3,581 s on 32 vCPUs (AMD EPYC).", "r²SCAN stress of the undoped cell in VASP (54 atoms): 4,797 s on 32 vCPUs (AMD EPYC).", "r²SCAN bands of the undoped cell in VASP (54 atoms): 2,771 s on 32 vCPUs (AMD EPYC).", "r²SCAN bands of the undoped cell with carriers in a uniform background in VASP (54 atoms): 1,650 s on 32 vCPUs (AMD EPYC).", "TASK bands of the doped cell in VASP (54 atoms): 2,805 s on 32 vCPUs (AMD EPYC).", "TASK bands of the undoped cell in VASP (54 atoms): 1,751 s on 32 vCPUs (AMD EPYC).", "TASK bands of the undoped cell with carriers in a uniform background in VASP (54 atoms): 1,396 s on 32 vCPUs (Intel Xeon).", "LAK bands of the doped cell in VASP (54 atoms): 1,344 s on 32 vCPUs (AMD EPYC).", "LAK bands of the undoped cell in VASP (54 atoms): 2,102 s on 32 vCPUs (AMD EPYC).", "LAK bands of the undoped cell with carriers in a uniform background in VASP (54 atoms): 2,683 s on 32 vCPUs (AMD EPYC).", "HSE06 bands of the doped cell in VASP (54 atoms): 15,208 s on 32 vCPUs (AMD EPYC).", "HSE06 bands of the undoped cell in VASP (54 atoms): 12,033 s on 32 vCPUs (AMD EPYC).", "HSE06 bands of the undoped cell with carriers in a uniform background in VASP (54 atoms): 8,937 s on 32 vCPUs (Intel Xeon)."]}